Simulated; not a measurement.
{"material": "amorphous Ta₀.₇B₀.₃O₂.₂ on 4H-SiC", "family": "amorphous insulators on GaN and silicon carbide", "design": {"channel": "4H-SiC", "host": "Ta", "guest": "B", "share": 0.3, "nitrogen": 0}, "what": "one periodic stack of amorphous Ta₀.₇B₀.₃O₂.₂ and 4H-SiC(0001), with two interfaces", "formula": "Ta21B9C120H24O78Si120", "method": "Quenched from the melt with the learned potential PET-MAD, and partly relaxed in r²SCAN with the channel's inner planes held. The barriers use this stack's line-up, HSE06 edges for the channel, and dielectric-dependent PBE0 edges for the vibrating glass. The channel is two mirrored halves, whose backs are capped with hydrogen and face each other across a gap.", "check_against_measurements": {"summary": "Barriers for holes were compared with 18 photoemission values from three groups, mostly of simple oxides on GaN. A change of insulator within one group's values was 0.63 eV off, against 1.03 eV for predicting no change, but among the metal oxides alone it was hardly better than predicting no change. Barriers for electrons failed the same check (1.6 eV off, no better than no change), and oxynitrides, the interface's own dipole and the other properties are unchecked.", "properties": {"barrier for holes": {"bar": "missed, with an error in a change of 0.63 eV, where 0.5 was allowed and predicting no change gives 1.03", "least_change_taken_as_resolved": "0.65 eV"}}, "failed": {"barrier for electrons": "an error in a change of 1.63 eV, against a bar of 0.50 and 1.60 for predicting no change"}}, "known_limit": "Against 12 measured cases on GaN and SiC, ten of this method's conduction edges were within about 0.8 eV, as often high as low. MgO's was about 3 eV too low, and that of an oxide of Al and Ti 1.5 eV too high. So a change in the barrier for electrons between insulators was no better than predicting none.", "caveats": ["By our own rule, a cell is partly crystallised if its cations' strongest Bragg peak is over half a perfect crystal's. Glassy ones have 0.15 to 0.4 of it, and some lie between.", "The hybrid's gaps of these glasses can miss those of real films by about 2 eV either way. Silica's is 9.9 eV against a measured 8.9 (Afanas'ev and Stesmans, 2000), and MgO's barriers on GaN are 2.3 eV for holes and 0.1 for electrons, against a measured 1.2 and 2.8 (Supardan and colleagues, 2019)."], "quench_ps": 13.8, "partly_crystallised": false, "strongest_bragg_peak_of_the_cations": 0.268, "barriers_ev": {"electrons": 0.5, "holes": 2.366}, "r2scan_gap_at_one_k_point_ev": 2.836, "largest_force_left_ev_angstrom": 0.109, "structure_from_learned_potential": {"lattice_angstrom": [[9.228, 5.328, 0.0], [-9.228, 5.328, 0.0], [0.0, 0.0, 45.225]], "sites_fractional": [["Si", 0.9987, 0.5026, 0.6037], ["Si", 0.1655, 0.8322, 0.6054], ["Si", 0.0, 0.9968, 0.6066], ["Si", 0.1671, 0.3354, 0.6075], ["Si", 0.33, 0.6635, 0.6063], ["Si", 0.33, 0.1612, 0.6074], ["Si", 0.5012, 0.4967, 0.6076], ["Si", 0.6678, 0.833, 0.6055], ["Si", 0.5022, 0.9979, 0.607], ["Si", 0.6642, 0.3332, 0.6064], ["Si", 0.8321, 0.6673, 0.6058], ["Si", 0.8355, 0.1668, 0.6039], ["C", 0.1668, 0.667, 0.5911], ["C", 0.3357, 0.9987, 0.5927], ["C", 0.1653, 0.1667, 0.5936], ["C", 0.3346, 0.4985, 0.5931], ["C", 0.4992, 0.831, 0.5929], ["C", 0.4963, 0.3292, 0.5927], ["C", 0.6648, 0.6652, 0.5922], ["C", 0.835, 0.9992, 0.5916], ["C", 0.6667, 0.1665, 0.5925], ["C", 0.8307, 0.4999, 0.592], ["C", 0.9989, 0.8321, 0.5915], ["C", 0.0013, 0.3348, 0.5919], ["Si", 0.1669, 0.6671, 0.5499], ["Si", 0.3342, 0.0001, 0.5507], ["Si", 0.1665, 0.1669, 0.551], ["Si", 0.3338, 0.4995, 0.5509], ["Si", 0.4995, 0.8328, 0.5507], ["Si", 0.4988, 0.3324, 0.5508], ["Si", 0.666, 0.6662, 0.5505], ["Si", 0.8339, 0.9996, 0.5501], ["Si", 0.666, 0.1666, 0.5504], ["Si", 0.8326, 0.5002, 0.5502], ["Si", 0.9996, 0.8331, 0.5502], ["Si", 0.0007, 0.3335, 0.5501], ["C", 0.1667, 0.5, 0.5365], ["C", 0.3333, 0.8333, 0.5365], ["C", 0.1667, 1.0, 0.5365], ["C", 0.3333, 0.3333, 0.5365], ["C", 0.5, 0.6667, 0.5365], ["C", 0.5, 0.1667, 0.5365], ["C", 0.6667, 0.5, 0.5365], ["C", 0.8333, 0.8333, 0.5365], ["C", 0.6667, 1.0, 0.5365], ["C", 0.8333, 0.3333, 0.5365], ["C", 0.0, 0.6667, 0.5365], ["C", 0.0, 0.1667, 0.5365], ["Si", 0.1667, 0.5, 0.4946], ["Si", 0.3333, 0.8333, 0.4946], ["Si", 0.1667, 1.0, 0.4946], ["Si", 0.3333, 0.3333, 0.4946], ["Si", 0.5, 0.6667, 0.4946], ["Si", 0.5, 0.1667, 0.4946], ["Si", 0.6667, 0.5, 0.4946], ["Si", 0.8333, 0.8333, 0.4946], ["Si", 0.6667, 1.0, 0.4946], ["Si", 0.8333, 0.3333, 0.4946], ["Si", 0.0, 0.6667, 0.4946], ["Si", 0.0, 0.1667, 0.4946], ["C", 0.1667, 0.6667, 0.4807], ["C", 0.3333, 0.0, 0.4807], ["C", 0.1667, 0.1667, 0.4807], ["C", 0.3333, 0.5, 0.4807], ["C", 0.5, 0.8333, 0.4807], ["C", 0.5, 0.3333, 0.4807], ["C", 0.6667, 0.6667, 0.4807], ["C", 0.8333, 0.0, 0.4807], ["C", 0.6667, 0.1667, 0.4807], ["C", 0.8333, 0.5, 0.4807], ["C", 0.0, 0.8333, 0.4807], ["C", 0.0, 0.3333, 0.4807], ["Si", 0.1667, 0.6667, 0.4389], ["Si", 0.3333, 0.0, 0.4389], ["Si", 0.1667, 0.1667, 0.4389], ["Si", 0.3333, 0.5, 0.4389], ["Si", 0.5, 0.8333, 0.4389], ["Si", 0.5, 0.3333, 0.4389], ["Si", 0.6667, 0.6667, 0.4389], ["Si", 0.8333, 0.0, 0.4389], ["Si", 0.6667, 0.1667, 0.4389], ["Si", 0.8333, 0.5, 0.4389], ["Si", 0.0, 0.8333, 0.4389], ["Si", 0.0, 0.3333, 0.4389], ["C", 1.0, 0.5, 0.4251], ["C", 0.1667, 0.8333, 0.4251], ["C", 0.0, 0.0, 0.4251], ["C", 0.1667, 0.3333, 0.4251], ["C", 0.3333, 0.6667, 0.4251], ["C", 0.3333, 0.1667, 0.4251], ["C", 0.5, 0.5, 0.4251], ["C", 0.6667, 0.8333, 0.4251], ["C", 0.5, 1.0, 0.4251], ["C", 0.6667, 0.3333, 0.4251], ["C", 0.8333, 0.6667, 0.4251], ["C", 0.8333, 0.1667, 0.4251], ["Si", 1.0, 0.5, 0.3833], ["Si", 0.1667, 0.8333, 0.3833], ["Si", 0.0, 0.0, 0.3833], ["Si", 0.1667, 0.3333, 0.3833], ["Si", 0.3333, 0.6667, 0.3833], ["Si", 0.3333, 0.1667, 0.3833], ["Si", 0.5, 0.5, 0.3833], ["Si", 0.6667, 0.8333, 0.3833], ["Si", 0.5, 1.0, 0.3833], ["Si", 0.6667, 0.3333, 0.3833], ["Si", 0.8333, 0.6667, 0.3833], ["Si", 0.8333, 0.1667, 0.3833], ["C", 0.1667, 0.6667, 0.3693], ["C", 0.3333, 0.0, 0.3693], ["C", 0.1667, 0.1667, 0.3693], ["C", 0.3333, 0.5, 0.3693], ["C", 0.5, 0.8333, 0.3693], ["C", 0.5, 0.3333, 0.3693], ["C", 0.6667, 0.6667, 0.3693], ["C", 0.8333, 0.0, 0.3693], ["C", 0.6667, 0.1667, 0.3693], ["C", 0.8333, 0.5, 0.3693], ["C", 0.0, 0.8333, 0.3693], ["C", 0.0, 0.3333, 0.3693], ["H", 0.1667, 0.6667, 0.3457], ["H", 0.3333, 0.0, 0.3457], ["H", 0.1667, 0.1667, 0.3457], ["H", 0.3333, 0.5, 0.3457], ["H", 0.5, 0.8333, 0.3457], ["H", 0.5, 0.3333, 0.3457], ["H", 0.6667, 0.6667, 0.3457], ["H", 0.8333, 0.0, 0.3457], ["H", 0.6667, 0.1667, 0.3457], ["H", 0.8333, 0.5, 0.3457], ["H", 0.0, 0.8333, 0.3457], ["H", 0.0, 0.3333, 0.3457], ["Si", 0.0032, 0.5074, 0.001], ["Si", 0.1693, 0.8402, 0.0014], ["Si", 0.0049, 0.005, 0.9992], ["Si", 0.1671, 0.339, 0.0001], ["Si", 0.33, 0.6684, 0.9995], ["Si", 0.3374, 0.1738, 0.0007], ["Si", 0.499, 0.5017, 0.0033], ["Si", 0.6684, 0.8353, 0.9984], ["Si", 0.4971, 0.0029, 0.9989], ["Si", 0.6629, 0.3371, 0.9998], ["Si", 0.8338, 0.6705, 0.9991], ["Si", 0.8377, 0.1765, 0.9981], ["C", 0.1689, 0.6732, 0.015], ["C", 0.3356, 0.0064, 0.0148], ["C", 0.1684, 0.1719, 0.0137], ["C", 0.3314, 0.5038, 0.0144], ["C", 0.501, 0.8358, 0.012], ["C", 0.5003, 0.3359, 0.016], ["C", 0.6687, 0.6713, 0.0141], ["C", 0.835, 0.005, 0.0117], ["C", 0.6672, 0.1696, 0.0122], ["C", 0.8327, 0.5035, 0.0131], ["C", 0.9993, 0.8363, 0.0136], ["C", 0.0015, 0.338, 0.0142], ["Si", 0.1673, 0.6678, 0.056], ["Si", 0.3341, 0.0014, 0.0559], ["Si", 0.167, 0.1676, 0.0555], ["Si", 0.3322, 0.5004, 0.0559], ["Si", 0.5002, 0.8337, 0.0548], ["Si", 0.5, 0.3331, 0.0566], ["Si", 0.6677, 0.668, 0.0557], ["Si", 0.8335, 0.001, 0.0547], ["Si", 0.6668, 0.167, 0.0548], ["Si", 0.833, 0.5007, 0.0553], ["Si", 0.9995, 0.8336, 0.0555], ["Si", 0.0001, 0.3337, 0.0556], ["C", 0.1667, 0.5, 0.0695], ["C", 0.3333, 0.8333, 0.0695], ["C", 0.1667, 1.0, 0.0695], ["C", 0.3333, 0.3333, 0.0695], ["C", 0.5, 0.6667, 0.0695], ["C", 0.5, 0.1667, 0.0695], ["C", 0.6667, 0.5, 0.0695], ["C", 0.8333, 0.8333, 0.0695], ["C", 0.6667, 1.0, 0.0695], ["C", 0.8333, 0.3333, 0.0695], ["C", 0.0, 0.6667, 0.0695], ["C", 0.0, 0.1667, 0.0695], ["Si", 0.1667, 0.5, 0.1113], ["Si", 0.3333, 0.8333, 0.1113], ["Si", 0.1667, 1.0, 0.1113], ["Si", 0.3333, 0.3333, 0.1113], ["Si", 0.5, 0.6667, 0.1113], ["Si", 0.5, 0.1667, 0.1113], ["Si", 0.6667, 0.5, 0.1113], ["Si", 0.8333, 0.8333, 0.1113], ["Si", 0.6667, 1.0, 0.1113], ["Si", 0.8333, 0.3333, 0.1113], ["Si", 0.0, 0.6667, 0.1113], ["Si", 0.0, 0.1667, 0.1113], ["C", 0.1667, 0.6667, 0.1253], ["C", 0.3333, 0.0, 0.1253], ["C", 0.1667, 0.1667, 0.1253], ["C", 0.3333, 0.5, 0.1253], ["C", 0.5, 0.8333, 0.1253], ["C", 0.5, 0.3333, 0.1253], ["C", 0.6667, 0.6667, 0.1253], ["C", 0.8333, 0.0, 0.1253], ["C", 0.6667, 0.1667, 0.1253], ["C", 0.8333, 0.5, 0.1253], ["C", 0.0, 0.8333, 0.1253], ["C", 0.0, 0.3333, 0.1253], ["Si", 0.1667, 0.6667, 0.167], ["Si", 0.3333, 0.0, 0.167], ["Si", 0.1667, 0.1667, 0.167], ["Si", 0.3333, 0.5, 0.167], ["Si", 0.5, 0.8333, 0.167], ["Si", 0.5, 0.3333, 0.167], ["Si", 0.6667, 0.6667, 0.167], ["Si", 0.8333, 0.0, 0.167], ["Si", 0.6667, 0.1667, 0.167], ["Si", 0.8333, 0.5, 0.167], ["Si", 0.0, 0.8333, 0.167], ["Si", 0.0, 0.3333, 0.167], ["C", 1.0, 0.5, 0.1808], ["C", 0.1667, 0.8333, 0.1808], ["C", 0.0, 0.0, 0.1808], ["C", 0.1667, 0.3333, 0.1808], ["C", 0.3333, 0.6667, 0.1808], ["C", 0.3333, 0.1667, 0.1808], ["C", 0.5, 0.5, 0.1808], ["C", 0.6667, 0.8333, 0.1808], ["C", 0.5, 1.0, 0.1808], ["C", 0.6667, 0.3333, 0.1808], ["C", 0.8333, 0.6667, 0.1808], ["C", 0.8333, 0.1667, 0.1808], ["Si", 1.0, 0.5, 0.2227], ["Si", 0.1667, 0.8333, 0.2227], ["Si", 0.0, 0.0, 0.2227], ["Si", 0.1667, 0.3333, 0.2227], ["Si", 0.3333, 0.6667, 0.2227], ["Si", 0.3333, 0.1667, 0.2227], ["Si", 0.5, 0.5, 0.2227], ["Si", 0.6667, 0.8333, 0.2227], ["Si", 0.5, 1.0, 0.2227], ["Si", 0.6667, 0.3333, 0.2227], ["Si", 0.8333, 0.6667, 0.2227], ["Si", 0.8333, 0.1667, 0.2227], ["C", 0.1667, 0.6667, 0.2366], ["C", 0.3333, 0.0, 0.2366], ["C", 0.1667, 0.1667, 0.2366], ["C", 0.3333, 0.5, 0.2366], ["C", 0.5, 0.8333, 0.2366], ["C", 0.5, 0.3333, 0.2366], ["C", 0.6667, 0.6667, 0.2366], ["C", 0.8333, 0.0, 0.2366], ["C", 0.6667, 0.1667, 0.2366], ["C", 0.8333, 0.5, 0.2366], ["C", 0.0, 0.8333, 0.2366], ["C", 0.0, 0.3333, 0.2366], ["H", 0.1667, 0.6667, 0.2603], ["H", 0.3333, 0.0, 0.2603], ["H", 0.1667, 0.1667, 0.2603], ["H", 0.3333, 0.5, 0.2603], ["H", 0.5, 0.8333, 0.2603], ["H", 0.5, 0.3333, 0.2603], ["H", 0.6667, 0.6667, 0.2603], ["H", 0.8333, 0.0, 0.2603], ["H", 0.6667, 0.1667, 0.2603], ["H", 0.8333, 0.5, 0.2603], ["H", 0.0, 0.8333, 0.2603], ["H", 0.0, 0.3333, 0.2603], ["O", 0.1857, 0.6785, 0.8621], ["Ta", 0.8276, 0.8212, 0.6713], ["O", 0.0243, 0.9003, 0.7725], ["Ta", 0.1564, 0.5419, 0.9338], ["O", 0.3084, 0.1357, 0.6432], ["O", 0.3093, 0.0285, 0.9077], ["O", 0.4817, 0.0953, 0.7399], ["Ta", 0.9166, 0.8023, 0.8077], ["O", 0.3047, 0.647, 0.6419], ["O", 0.8215, 0.6507, 0.8927], ["O", 0.2738, 0.8915, 0.6918], ["O", 0.4613, 0.7486, 0.7734], ["O", 0.9429, 0.2455, 0.7941], ["O", 0.0477, 0.1451, 0.9076], ["Ta", 0.1369, 0.4999, 0.665], ["O", 0.3385, 0.3015, 0.9169], ["O", 0.5097, 0.3647, 0.762], ["O", 0.9817, 0.3631, 0.9209], ["Ta", 0.4126, 0.6289, 0.8092], ["O", 0.7768, 0.9517, 0.6906], ["O", 0.1643, 0.3401, 0.9626], ["O", 0.5803, 0.575, 0.92], ["O", 0.1738, 0.1965, 0.833], ["B", 0.3321, 0.0463, 0.8769], ["O", 0.5931, 0.9217, 0.8646], ["O", 0.694, 0.9887, 0.7436], ["B", 0.8354, 0.772, 0.878], ["O", 0.8299, 0.6803, 0.9623], ["O", 0.218, 0.6429, 0.6957], ["O", 0.4927, 0.4924, 0.968], ["O", 0.8206, 0.6707, 0.6421], ["O", 0.977, 0.3742, 0.6906], ["O", 0.4426, 0.6299, 0.8515], ["O", 0.7731, 0.1309, 0.9143], ["O", 0.6383, 0.066, 0.7902], ["O", 0.3162, 0.8794, 0.7753], ["O", 0.3809, 0.7873, 0.8248], ["O", 0.3115, 0.657, 0.9634], ["B", 0.0853, 0.0366, 0.7608], ["O", 0.9978, 0.8708, 0.6917], ["O", 0.4734, 0.9935, 0.963], ["O", 0.4365, 0.8361, 0.7141], ["O", 0.9366, 0.5278, 0.8584], ["B", 0.0708, 0.5466, 0.8588], ["O", 0.2347, 0.4592, 0.8052], ["O", 0.2579, 0.124, 0.702], ["O", 0.5634, 0.5987, 0.7997], ["O", 0.7084, 0.2471, 0.8641], ["Ta", 0.385, 0.7477, 0.8735], ["Ta", 0.5122, 0.3749, 0.9379], ["O", 0.5091, 0.3471, 0.7011], ["Ta", 0.3998, 0.2088, 0.7333], ["Ta", 0.5976, 0.4361, 0.7996], ["O", 0.1609, 0.8397, 0.6409], ["Ta", 0.6954, 0.0401, 0.6672], ["O", 0.2914, 0.581, 0.9021], ["O", 0.1533, 0.7068, 0.9214], ["O", 0.6862, 0.852, 0.6418], ["O", 0.6997, 0.6498, 0.6911], ["Ta", 0.7467, 0.4481, 0.8733], ["O", 0.7277, 0.1941, 0.692], ["O", 0.2316, 0.1252, 0.759], ["B", 0.596, 0.1613, 0.8006], ["O", 0.999, 0.9795, 0.6431], ["O", 0.4173, 0.3189, 0.8199], ["O", 0.8539, 0.1986, 0.9624], ["O", 0.6619, 0.343, 0.6422], ["O", 0.9032, 0.1407, 0.8487], ["O", 0.3507, 0.947, 0.8616], ["O", 0.1829, 0.8595, 0.966], ["O", 0.02, 0.5185, 0.966], ["O", 0.8134, 0.9129, 0.7988], ["B", 0.8356, 0.3424, 0.692], ["O", 0.8094, 0.6137, 0.7961], ["O", 0.3443, 0.1916, 0.9643], ["O", 0.6794, 0.3068, 0.7998], ["O", 0.8627, 0.8001, 0.8489], ["O", 0.3342, 0.1611, 0.8629], ["Ta", 0.8252, 0.0593, 0.7754], ["O", 0.6305, 0.3648, 0.9074], ["Ta", 0.7467, 0.0999, 0.8734], ["Ta", 0.3188, 0.8938, 0.9343], ["O", 0.7971, 0.445, 0.6919], ["O", 0.4565, 0.1011, 0.8116], ["O", 0.8364, 0.1585, 0.6406], ["O", 0.005, 0.5124, 0.6402], ["O", 0.5274, 0.9967, 0.6436], ["Ta", 0.1599, 0.184, 0.938], ["O", 0.6518, 0.4763, 0.8443], ["O", 0.0865, 0.4271, 0.8549], ["O", 0.0254, 0.0183, 0.9632], ["O", 0.5175, 0.4899, 0.6435], ["O", 0.81, 0.8582, 0.898], ["Ta", 0.6409, 0.4632, 0.6729], ["O", 0.9901, 0.0858, 0.7541], ["O", 0.4395, 0.8528, 0.9109], ["O", 0.1081, 0.8497, 0.8218], ["B", 0.3053, 0.7883, 0.6993], ["Ta", 0.3047, 0.9083, 0.8156], ["Ta", 0.0691, 0.2922, 0.8268], ["O", 0.6389, 0.3395, 0.9645], ["Ta", 0.4915, 0.9152, 0.7523], ["O", 0.1615, 0.355, 0.644], ["Ta", 0.1831, 0.9815, 0.6713], ["B", 0.315, 0.2265, 0.8387], ["O", 0.6782, 0.8246, 0.9615], ["Ta", 0.7388, 0.7358, 0.9326], ["B", 0.8736, 0.2358, 0.9329]]}, "structure_after_r2scan": {"lattice_angstrom": [[9.228, 5.328, 0.0], [-9.228, 5.328, 0.0], [0.0, 0.0, 45.225]], "sites_fractional": [["Si", 0.9984, 0.5006, 0.6035], ["Si", 0.1655, 0.8304, 0.6051], ["Si", 0.0, 0.9954, 0.6065], ["Si", 0.1669, 0.3336, 0.6069], ["Si", 0.3295, 0.6615, 0.6063], ["Si", 0.3297, 0.1598, 0.6071], ["Si", 0.5011, 0.495, 0.6075], ["Si", 0.6676, 0.8314, 0.6053], ["Si", 0.5023, 0.9966, 0.6067], ["Si", 0.6641, 0.3315, 0.6061], ["Si", 0.8321, 0.6659, 0.6055], ["Si", 0.8353, 0.1654, 0.6036], ["C", 0.1664, 0.6654, 0.5911], ["C", 0.3356, 0.9973, 0.5926], ["C", 0.1651, 0.1652, 0.5934], ["C", 0.335, 0.4973, 0.593], ["C", 0.4986, 0.8292, 0.5929], ["C", 0.4962, 0.3278, 0.5926], ["C", 0.6647, 0.6639, 0.5922], ["C", 0.8349, 0.998, 0.5916], ["C", 0.6668, 0.1654, 0.5924], ["C", 0.8307, 0.4986, 0.5919], ["C", 0.9991, 0.8309, 0.5915], ["C", 0.0008, 0.3332, 0.5917], ["Si", 0.1669, 0.6668, 0.5499], ["Si", 0.3343, 0.9998, 0.5507], ["Si", 0.1664, 0.1667, 0.5509], ["Si", 0.334, 0.4993, 0.5509], ["Si", 0.4993, 0.8322, 0.5506], ["Si", 0.4987, 0.332, 0.5508], ["Si", 0.6658, 0.666, 0.5505], ["Si", 0.834, 0.9993, 0.5501], ["Si", 0.6661, 0.1664, 0.5504], ["Si", 0.8326, 0.5, 0.5502], ["Si", 0.9995, 0.8328, 0.5502], ["Si", 0.0005, 0.3332, 0.55], ["C", 0.1667, 0.5, 0.5365], ["C", 0.3333, 0.8333, 0.5365], ["C", 0.1667, 1.0, 0.5365], ["C", 0.3333, 0.3333, 0.5365], ["C", 0.5, 0.6667, 0.5365], ["C", 0.5, 0.1667, 0.5365], ["C", 0.6667, 0.5, 0.5365], ["C", 0.8333, 0.8333, 0.5365], ["C", 0.6667, 1.0, 0.5365], ["C", 0.8333, 0.3333, 0.5365], ["C", 0.0, 0.6667, 0.5365], ["C", 0.0, 0.1667, 0.5365], ["Si", 0.1667, 0.5, 0.4946], ["Si", 0.3333, 0.8333, 0.4946], ["Si", 0.1667, 1.0, 0.4946], ["Si", 0.3333, 0.3333, 0.4946], ["Si", 0.5, 0.6667, 0.4946], ["Si", 0.5, 0.1667, 0.4946], ["Si", 0.6667, 0.5, 0.4946], ["Si", 0.8333, 0.8333, 0.4946], ["Si", 0.6667, 1.0, 0.4946], ["Si", 0.8333, 0.3333, 0.4946], ["Si", 0.0, 0.6667, 0.4946], ["Si", 0.0, 0.1667, 0.4946], ["C", 0.1667, 0.6667, 0.4807], ["C", 0.3333, 0.0, 0.4807], ["C", 0.1667, 0.1667, 0.4807], ["C", 0.3333, 0.5, 0.4807], ["C", 0.5, 0.8333, 0.4807], ["C", 0.5, 0.3333, 0.4807], ["C", 0.6667, 0.6667, 0.4807], ["C", 0.8333, 0.0, 0.4807], ["C", 0.6667, 0.1667, 0.4807], ["C", 0.8333, 0.5, 0.4807], ["C", 0.0, 0.8333, 0.4807], ["C", 0.0, 0.3333, 0.4807], ["Si", 0.1667, 0.6667, 0.4389], ["Si", 0.3333, 0.0, 0.4389], ["Si", 0.1667, 0.1667, 0.4389], ["Si", 0.3333, 0.5, 0.4389], ["Si", 0.5, 0.8333, 0.4389], ["Si", 0.5, 0.3333, 0.4389], ["Si", 0.6667, 0.6667, 0.4389], ["Si", 0.8333, 0.0, 0.4389], ["Si", 0.6667, 0.1667, 0.4389], ["Si", 0.8333, 0.5, 0.4389], ["Si", 0.0, 0.8333, 0.4389], ["Si", 0.0, 0.3333, 0.4389], ["C", 1.0, 0.5, 0.4251], ["C", 0.1667, 0.8333, 0.4251], ["C", 0.0, 0.0, 0.4251], ["C", 0.1667, 0.3333, 0.4251], ["C", 0.3333, 0.6667, 0.4251], ["C", 0.3333, 0.1667, 0.4251], ["C", 0.5, 0.5, 0.4251], ["C", 0.6667, 0.8333, 0.4251], ["C", 0.5, 1.0, 0.4251], ["C", 0.6667, 0.3333, 0.4251], ["C", 0.8333, 0.6667, 0.4251], ["C", 0.8333, 0.1667, 0.4251], ["Si", 1.0, 0.5, 0.3833], ["Si", 0.1667, 0.8333, 0.3833], ["Si", 0.0, 0.0, 0.3833], ["Si", 0.1667, 0.3333, 0.3833], ["Si", 0.3333, 0.6667, 0.3833], ["Si", 0.3333, 0.1667, 0.3833], ["Si", 0.5, 0.5, 0.3833], ["Si", 0.6667, 0.8333, 0.3833], ["Si", 0.5, 1.0, 0.3833], ["Si", 0.6667, 0.3333, 0.3833], ["Si", 0.8333, 0.6667, 0.3833], ["Si", 0.8333, 0.1667, 0.3833], ["C", 0.1667, 0.6667, 0.3693], ["C", 0.3333, 0.0, 0.3693], ["C", 0.1667, 0.1667, 0.3693], ["C", 0.3333, 0.5, 0.3693], ["C", 0.5, 0.8333, 0.3693], ["C", 0.5, 0.3333, 0.3693], ["C", 0.6667, 0.6667, 0.3693], ["C", 0.8333, 0.0, 0.3693], ["C", 0.6667, 0.1667, 0.3693], ["C", 0.8333, 0.5, 0.3693], ["C", 0.0, 0.8333, 0.3693], ["C", 0.0, 0.3333, 0.3693], ["H", 0.1667, 0.6667, 0.3457], ["H", 0.3333, 0.0, 0.3457], ["H", 0.1667, 0.1667, 0.3457], ["H", 0.3333, 0.5, 0.3457], ["H", 0.5, 0.8333, 0.3457], ["H", 0.5, 0.3333, 0.3457], ["H", 0.6667, 0.6667, 0.3457], ["H", 0.8333, 0.0, 0.3457], ["H", 0.6667, 0.1667, 0.3457], ["H", 0.8333, 0.5, 0.3457], ["H", 0.0, 0.8333, 0.3457], ["H", 0.0, 0.3333, 0.3457], ["Si", 0.0014, 0.5038, 0.0013], ["Si", 0.1682, 0.8372, 0.0012], ["Si", 0.0043, 0.0028, 0.9994], ["Si", 0.1664, 0.3365, 0.0002], ["Si", 0.3288, 0.667, 0.9995], ["Si", 0.3373, 0.1712, 0.0008], ["Si", 0.4982, 0.4994, 0.0023], ["Si", 0.6677, 0.8333, 0.9988], ["Si", 0.4973, 0.0003, 0.9992], ["Si", 0.6628, 0.335, 0.0], ["Si", 0.8347, 0.6685, 0.0002], ["Si", 0.836, 0.1726, 0.9984], ["C", 0.1673, 0.6704, 0.0149], ["C", 0.335, 0.0037, 0.0145], ["C", 0.1683, 0.1702, 0.0136], ["C", 0.3314, 0.5024, 0.0139], ["C", 0.5003, 0.8334, 0.0122], ["C", 0.5, 0.3348, 0.0158], ["C", 0.6677, 0.6687, 0.0138], ["C", 0.8345, 0.0027, 0.0119], ["C", 0.6667, 0.1677, 0.0122], ["C", 0.8323, 0.5012, 0.0134], ["C", 0.9999, 0.8352, 0.0138], ["C", 0.0004, 0.3349, 0.0141], ["Si", 0.1671, 0.6674, 0.056], ["Si", 0.334, 0.0009, 0.0558], ["Si", 0.1669, 0.1674, 0.0556], ["Si", 0.3322, 0.5002, 0.0557], ["Si", 0.5, 0.8331, 0.055], ["Si", 0.4999, 0.333, 0.0564], ["Si", 0.6672, 0.6673, 0.0557], ["Si", 0.8334, 0.0005, 0.0548], ["Si", 0.6665, 0.1666, 0.0549], ["Si", 0.8329, 0.5002, 0.0555], ["Si", 0.9998, 0.8335, 0.0556], ["Si", 0.0001, 0.3332, 0.0556], ["C", 0.1667, 0.5, 0.0695], ["C", 0.3333, 0.8333, 0.0695], ["C", 0.1667, 1.0, 0.0695], ["C", 0.3333, 0.3333, 0.0695], ["C", 0.5, 0.6667, 0.0695], ["C", 0.5, 0.1667, 0.0695], ["C", 0.6667, 0.5, 0.0695], ["C", 0.8333, 0.8333, 0.0695], ["C", 0.6667, 1.0, 0.0695], ["C", 0.8333, 0.3333, 0.0695], ["C", 0.0, 0.6667, 0.0695], ["C", 0.0, 0.1667, 0.0695], ["Si", 0.1667, 0.5, 0.1113], ["Si", 0.3333, 0.8333, 0.1113], ["Si", 0.1667, 1.0, 0.1113], ["Si", 0.3333, 0.3333, 0.1113], ["Si", 0.5, 0.6667, 0.1113], ["Si", 0.5, 0.1667, 0.1113], ["Si", 0.6667, 0.5, 0.1113], ["Si", 0.8333, 0.8333, 0.1113], ["Si", 0.6667, 1.0, 0.1113], ["Si", 0.8333, 0.3333, 0.1113], ["Si", 0.0, 0.6667, 0.1113], ["Si", 0.0, 0.1667, 0.1113], ["C", 0.1667, 0.6667, 0.1253], ["C", 0.3333, 0.0, 0.1253], ["C", 0.1667, 0.1667, 0.1253], ["C", 0.3333, 0.5, 0.1253], ["C", 0.5, 0.8333, 0.1253], ["C", 0.5, 0.3333, 0.1253], ["C", 0.6667, 0.6667, 0.1253], ["C", 0.8333, 0.0, 0.1253], ["C", 0.6667, 0.1667, 0.1253], ["C", 0.8333, 0.5, 0.1253], ["C", 0.0, 0.8333, 0.1253], ["C", 0.0, 0.3333, 0.1253], ["Si", 0.1667, 0.6667, 0.167], ["Si", 0.3333, 0.0, 0.167], ["Si", 0.1667, 0.1667, 0.167], ["Si", 0.3333, 0.5, 0.167], ["Si", 0.5, 0.8333, 0.167], ["Si", 0.5, 0.3333, 0.167], ["Si", 0.6667, 0.6667, 0.167], ["Si", 0.8333, 0.0, 0.167], ["Si", 0.6667, 0.1667, 0.167], ["Si", 0.8333, 0.5, 0.167], ["Si", 0.0, 0.8333, 0.167], ["Si", 0.0, 0.3333, 0.167], ["C", 1.0, 0.5, 0.1808], ["C", 0.1667, 0.8333, 0.1808], ["C", 0.0, 0.0, 0.1808], ["C", 0.1667, 0.3333, 0.1808], ["C", 0.3333, 0.6667, 0.1808], ["C", 0.3333, 0.1667, 0.1808], ["C", 0.5, 0.5, 0.1808], ["C", 0.6667, 0.8333, 0.1808], ["C", 0.5, 1.0, 0.1808], ["C", 0.6667, 0.3333, 0.1808], ["C", 0.8333, 0.6667, 0.1808], ["C", 0.8333, 0.1667, 0.1808], ["Si", 1.0, 0.5, 0.2227], ["Si", 0.1667, 0.8333, 0.2227], ["Si", 0.0, 0.0, 0.2227], ["Si", 0.1667, 0.3333, 0.2227], ["Si", 0.3333, 0.6667, 0.2227], ["Si", 0.3333, 0.1667, 0.2227], ["Si", 0.5, 0.5, 0.2227], ["Si", 0.6667, 0.8333, 0.2227], ["Si", 0.5, 1.0, 0.2227], ["Si", 0.6667, 0.3333, 0.2227], ["Si", 0.8333, 0.6667, 0.2227], ["Si", 0.8333, 0.1667, 0.2227], ["C", 0.1667, 0.6667, 0.2366], ["C", 0.3333, 0.0, 0.2366], ["C", 0.1667, 0.1667, 0.2366], ["C", 0.3333, 0.5, 0.2366], ["C", 0.5, 0.8333, 0.2366], ["C", 0.5, 0.3333, 0.2366], ["C", 0.6667, 0.6667, 0.2366], ["C", 0.8333, 0.0, 0.2366], ["C", 0.6667, 0.1667, 0.2366], ["C", 0.8333, 0.5, 0.2366], ["C", 0.0, 0.8333, 0.2366], ["C", 0.0, 0.3333, 0.2366], ["H", 0.1667, 0.6667, 0.2603], ["H", 0.3333, 0.0, 0.2603], ["H", 0.1667, 0.1667, 0.2603], ["H", 0.3333, 0.5, 0.2603], ["H", 0.5, 0.8333, 0.2603], ["H", 0.5, 0.3333, 0.2603], ["H", 0.6667, 0.6667, 0.2603], ["H", 0.8333, 0.0, 0.2603], ["H", 0.6667, 0.1667, 0.2603], ["H", 0.8333, 0.5, 0.2603], ["H", 0.0, 0.8333, 0.2603], ["H", 0.0, 0.3333, 0.2603], ["O", 0.1734, 0.6383, 0.8628], ["Ta", 0.8262, 0.8156, 0.6713], ["O", 0.0239, 0.8748, 0.7725], ["Ta", 0.1473, 0.5268, 0.9345], ["O", 0.3079, 0.1327, 0.6429], ["O", 0.3123, 0.0082, 0.9085], ["O", 0.4785, 0.0731, 0.7395], ["Ta", 0.9125, 0.7732, 0.8071], ["O", 0.3026, 0.6425, 0.6419], ["O", 0.8335, 0.6172, 0.8891], ["O", 0.2805, 0.8931, 0.6911], ["O", 0.4497, 0.7193, 0.774], ["O", 0.9407, 0.215, 0.7942], ["O", 0.0517, 0.1382, 0.908], ["Ta", 0.1346, 0.4937, 0.6647], ["O", 0.3403, 0.2932, 0.9165], ["O", 0.5066, 0.3434, 0.7615], ["O", 0.972, 0.3488, 0.9208], ["Ta", 0.4027, 0.5972, 0.8095], ["O", 0.7805, 0.9508, 0.69], ["O", 0.1638, 0.3377, 0.9622], ["O", 0.6023, 0.5709, 0.9199], ["O", 0.1682, 0.158, 0.8314], ["B", 0.328, 0.0156, 0.8778], ["O", 0.5878, 0.8862, 0.8655], ["O", 0.687, 0.9526, 0.7435], ["B", 0.8452, 0.7412, 0.8774], ["O", 0.8362, 0.6775, 0.9631], ["O", 0.203, 0.6392, 0.6949], ["O", 0.4913, 0.4884, 0.9668], ["O", 0.8212, 0.6684, 0.6419], ["O", 0.9765, 0.3672, 0.6906], ["O", 0.4327, 0.5996, 0.852], ["O", 0.7764, 0.1071, 0.9143], ["O", 0.6366, 0.0401, 0.789], ["O", 0.3172, 0.8626, 0.7766], ["O", 0.369, 0.7539, 0.8254], ["O", 0.308, 0.6601, 0.963], ["B", 0.0855, 0.011, 0.7606], ["O", 0.9974, 0.8624, 0.6911], ["O", 0.4758, 0.9861, 0.9631], ["O", 0.4235, 0.8151, 0.7152], ["O", 0.9273, 0.4673, 0.8566], ["B", 0.0668, 0.5015, 0.8592], ["O", 0.2276, 0.4259, 0.8048], ["O", 0.2554, 0.1174, 0.7017], ["O", 0.5566, 0.5703, 0.8008], ["O", 0.6893, 0.2056, 0.8646], ["Ta", 0.3753, 0.7162, 0.8747], ["Ta", 0.5153, 0.3683, 0.9375], ["O", 0.512, 0.3328, 0.7008], ["Ta", 0.3993, 0.189, 0.7328], ["Ta", 0.5942, 0.4097, 0.7994], ["O", 0.1608, 0.8349, 0.6407], ["Ta", 0.6962, 0.0375, 0.6666], ["O", 0.2876, 0.5566, 0.9039], ["O", 0.1497, 0.6909, 0.9207], ["O", 0.6861, 0.8493, 0.6417], ["O", 0.6967, 0.6442, 0.6911], ["Ta", 0.7439, 0.4168, 0.8729], ["O", 0.7273, 0.1905, 0.6918], ["O", 0.2316, 0.0999, 0.7587], ["B", 0.5947, 0.1326, 0.8013], ["O", 0.9993, 0.9773, 0.6431], ["O", 0.4135, 0.2849, 0.8195], ["O", 0.8483, 0.1876, 0.9624], ["O", 0.6605, 0.3385, 0.6419], ["O", 0.8943, 0.1099, 0.8487], ["O", 0.3404, 0.9103, 0.8633], ["O", 0.1804, 0.8503, 0.9655], ["O", 0.0139, 0.5082, 0.9661], ["O", 0.8109, 0.8856, 0.7981], ["B", 0.836, 0.3383, 0.6916], ["O", 0.8038, 0.5848, 0.7948], ["O", 0.345, 0.1869, 0.9642], ["O", 0.6727, 0.2782, 0.7988], ["O", 0.8602, 0.7726, 0.8481], ["O", 0.3277, 0.1258, 0.8623], ["Ta", 0.8236, 0.031, 0.7744], ["O", 0.6227, 0.341, 0.9067], ["Ta", 0.7387, 0.0678, 0.8737], ["Ta", 0.3216, 0.874, 0.9356], ["O", 0.8, 0.443, 0.6909], ["O", 0.4624, 0.0699, 0.8152], ["O", 0.837, 0.1574, 0.6405], ["O", 0.0036, 0.5066, 0.6401], ["O", 0.5289, 0.9961, 0.6432], ["Ta", 0.1629, 0.1798, 0.9386], ["O", 0.6514, 0.4467, 0.8435], ["O", 0.098, 0.3909, 0.8565], ["O", 0.0235, 0.0137, 0.9632], ["O", 0.5165, 0.4863, 0.6435], ["O", 0.8347, 0.8336, 0.8985], ["Ta", 0.6397, 0.4567, 0.6729], ["O", 0.9885, 0.0579, 0.7534], ["O", 0.437, 0.8286, 0.9115], ["O", 0.1019, 0.8171, 0.8215], ["B", 0.2981, 0.7815, 0.6992], ["Ta", 0.3007, 0.8807, 0.8171], ["Ta", 0.0651, 0.2566, 0.827], ["O", 0.6415, 0.3376, 0.9645], ["Ta", 0.4873, 0.8905, 0.7531], ["O", 0.1595, 0.3502, 0.6433], ["Ta", 0.182, 0.9776, 0.6704], ["B", 0.31, 0.1917, 0.8381], ["O", 0.6771, 0.8226, 0.9617], ["Ta", 0.7478, 0.7367, 0.9349], ["B", 0.8683, 0.2186, 0.9328]]}, "definitions": "The barrier for holes is the channel's valence edge less the insulator's, and that for electrons is the insulator's conduction edge less the channel's. By our own rule, the glass's valence edge passes over one filled level for every 20 anions, which in oxides usually puts it 0.2 to 0.7 eV under the highest, and with nitrogen can put it further. Its conduction edge passes over up to as many empty levels that are spread over fewer than ten atoms.", "run_times": ["r²SCAN and HSE06 on the channel's crystal (8 atoms): 8 s on 16 vCPUs (Intel Xeon).", "melt, quench and vibrations of the glass with PET-MAD, 6 runs (96 atoms): 1,229 to 2,830 s each on 4 vCPUs (AMD EPYC, Intel Xeon).", "r²SCAN relaxation of the glass in the DFT code, 6 runs (96 atoms): 150 to 1,438 s each on 16 vCPUs (AMD EPYC, Intel Xeon).", "levels of the glass in the DFT code, once with HSE06 and twice with dielectric-dependent PBE0, 6 runs (96 atoms): 156 to 413 s each on 16 vCPUs (AMD EPYC, Intel Xeon).", "melt and quench of the insulator on the channel with PET-MAD, 10 runs (276 atoms): 571 to 1,566 s each on 16 vCPUs (AMD EPYC, Intel Xeon).", "r²SCAN relaxation of the stack in the DFT code, 10 runs (372 atoms): 154 to 785 s each on 16 vCPUs (AMD EPYC, Intel Xeon)."]}